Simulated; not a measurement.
{"formula": "Na2MnCrTe4", "space_group": "P2/m", "property": "orbital make-up of the electronic states", "method": {"name": "r²SCAN+rVV10, with Löwdin's projections of the states", "program": "our DFT code", "known_error": "In our tests on 61 crystals, our DFT code and VASP agreed within 0.05 eV on a centre and 1 point on a share nine times in ten, but another choice of orbitals often changes a share by 10 to 60% of itself, and typically moves a centre by 0.1 eV, or by 0.3 for an early metal's d and 0.7 for a metal's p."}, "notes": ["Our DFT code projects the states on free atoms' orbitals, made orthogonal by Löwdin's method, and our own script averages over energy, so counts and shares are approximate.", "A shell's centre is the mean energy of the middle 80% of its filled states, over all its element's atoms, and its marks are the means around their 10% and 90% points. Its count includes its share of the bonds, so a formally empty shell has one too.", "Energies are from the Fermi level, and states are counted down to −12 eV, or −17 for Cr 3d, Te 5s and Te 5p. A shell may have gaps between its marks, so its centre is a mean and needn't be a level. Weight in a distant band can pull a mark far out, and the centre too.", "Densities of states are of both spins, and are converged to about 5%, except beside narrow peaks and in dips. Those at the Fermi level are averaged over about 0.1 eV, so beside a steep edge they take in its tail.", "The rest of the states lies in shells that aren't named, such as most elements' outer s, or in no orbital, as between the atoms. Most metals' empty p shells aren't projected on, so their neighbours' counts and shares take in part of that weight.", "These states are calculated without spin–orbit coupling, which would split Te 5p.", "The remaining notes are on the crystal's structure and ground state.", "r²SCAN+rVV10 can give a metal moments that are too large, or that the real one lacks, and can choose the wrong order."], "values": {"filled_shells": {"Mn 3d": {"electrons_per_atom": 5.4, "centre_eV": -3.54, "lower_mark_eV": -4.5, "upper_mark_eV": -1.8}, "Cr 3d": {"electrons_per_atom": 4.8, "centre_eV": -2.37, "lower_mark_eV": -4.2, "upper_mark_eV": -1.4}, "Te 5s": {"electrons_per_atom": 1.8, "centre_eV": -11.1, "lower_mark_eV": -11.9, "upper_mark_eV": -9.3}, "Te 5p": {"electrons_per_atom": 4.8, "centre_eV": -2.68, "lower_mark_eV": -4.5, "upper_mark_eV": -0.9}}, "states_at_the_fermi_level_per_eV_per_atom": 0.27, "mean_states_per_eV_per_atom_in_ranges_from_the_fermi_level": {"−1.5 to 0 eV": 0.4, "−0.3 to 0 eV": 0.29, "0 to 0.3 eV": 0.26, "0 to 1.5 eV": 0.28}, "shares_at_the_fermi_level_percent": {"Te 5p": 75, "Mn 3d": 14, "Cr 3d": 5, "Te 5s": 2, "the rest": 4}, "states_at_the_fermi_level_per_eV_per_atom_of_its_element": {"Mn 3d": 0.31, "Cr 3d": 0.11, "Te 5s": 0.009, "Te 5p": 0.41}}, "structure": {"cell": {"a": 7.045, "b": 4.054, "c": 7.715, "beta": 107.53}, "sites": [["Na", "1a", 0, 0, 0], ["Na", "1e", 0.5, 0.5, 0], ["Mn", "1f", 0, 0.5, 0.5], ["Cr", "1g", 0.5, 0, 0.5], ["Te", "2m", 0.2416, 0, 0.7077], ["Te", "2n", 0.2703, 0.5, 0.2959]], "relaxed_in": "r²SCAN+rVV10", "starting_structure": "a calculated one from the Alexandria database"}, "ground_state": {"method": "r²SCAN+rVV10", "program": "our DFT code", "energy_above_hull_meV_per_atom": 22, "magnetic_order": "ferromagnetic"}, "notes_on_the_results": {"notes": ["Within 1.5 eV of the Fermi level the density of states, per eV and atom and averaged over about 0.1 eV, is highest (0.84) at the lower end of that range. Within 1.5 eV of the Fermi level it is lowest (0.19) at +0.45 eV."]}, "run_times": {"this_property": ["Our DFT code, r²SCAN+rVV10 single point with density of states (8 atoms, 270 k-points, 1,440-point k-mesh for the density of states, spin-polarised): 2.1 min on 16 vCPUs (Intel Xeon)."]}}